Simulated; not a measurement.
{"formula": "IrCuSn4", "space_group": "I4_1/amd", "property": "Mössbauer parameters", "of": {"nucleus": "193Ir"}, "method": {"name": "r²SCAN", "program": "dft", "known_error": "These runs use's own PAW data, which differ from the ground state's."}, "notes": ["Spin–orbit coupling is left out, which can move the gradients at and beside Ir and Sn. In our tests it moved some heavy elements' by next to nothing, and Bi's in Bi₂Se₃ by over half.", "The remaining notes are on the crystal's structure and ground state.", "r²SCAN puts grey tin, the reference for Sn, about 0.1 eV per atom too far below white tin, the metal (against the real difference in Mehl et al., arXiv:2010.07168). So a metal's formation energy can be about 0.1 eV too high for each Sn atom, as our fit to measured intermetallics also finds, with a wide scatter. That changes its energy above the hull only where elemental Sn is a competing phase."], "structure": {"origin_choice": 2, "cell": {"a": 6.368, "c": 12.831}, "sites": [["Ir", "4a", 0, 0.75, 0.125], ["Cu", "4b", 0, 0.25, 0.375], ["Sn", "16f", 0.2513, 0, 0]], "relaxed_in": "r²SCAN", "starting_structure": "a calculated one from the Alexandria database"}, "values": {"sites": {"Ir": {"isomer_shift_mm_per_s": -0.52, "quadrupole_splitting_mm_per_s": -0.21, "Vzz_1e21_V_per_m2": -1.35, "asymmetry": 0, "Vzz_axis": "along c"}}}, "ground_state": {"method": "r²SCAN", "program": "dft", "energy_above_hull_meV_per_atom": 46, "magnetic_order": "none"}, "notes_on_the_results": {"notes": ["The parameters are for atoms at rest. Velocities are for the γ ray of 73 keV. The splitting has the sign of eQVzz, for the ground level's tabulated quadrupole moment Q of +751 mb (Stone, IAEA, INDC(NDS)-0833, 2021).", "At Ir, a coarser mesh of k-points changes the quadrupole splitting by 0.03 mm/s.", "By Löwdin's projections in the DFT code, Ir's d orbitals hold 8.26 electrons, and dxy + dx²−y² − (dxz + dyz)/2 − dz² is +0.01, with z along the axis of Vzz. These counts move charge from anions to cations, so they compare only between sites with like neighbours, and to about 0.03 electron. A positive imbalance makes Vzz more positive, but uneven p orbitals, which aren't counted, often outweigh it.", "The isomer shift is against Ir metal, from the density at the nucleus by a straight line that is fitted to the measured shifts of 7 sites. So few sites make the known error itself unsure, and five of them are complex ions, which we calculated in salts of our own choice."]}, "run_times": {"this_property": ["r²SCAN single point with electric field gradients (12 atoms, 800 k-points): 1.9 min on 4 vCPUs (Intel Xeon).", "r²SCAN single point with electric field gradients on a coarser k-mesh as a check (12 atoms, 392 k-points): 33 s on 4 vCPUs (Intel Xeon).", "r²SCAN single point (12 atoms, 392 k-points): 57 s on 4 vCPUs (Intel Xeon).", "Together these used 14 vCPU-minutes."]}}